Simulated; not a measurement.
{"formula": "C4H3Cl4O4Rb", "space_group": "P-1", "property": "one free layer's structure and bands, and the energy to peel it off the crystal", "method": {"name": "r²SCAN+rVV10, with HSE06 for the gap that is marked so", "program": "dft", "known_error": "In our tests its exfoliation energies lay within the wide scatter of measurements for three crystals and 35% under the one measurement for a fourth, the gaps of 11 monolayers were on average a fifth narrower than tunnelling spectra give on a substrate (which itself narrows them), and the ionisation energies of three dichalcogenides were within 0.15 eV of the usual values on a substrate, so that with the narrow gaps their affinities came out 0.4 to 0.6 eV too large, while wide-gap BN's ionisation energy was 1.5 eV too small. Those tests were all without HSE06."}, "notes": ["Here k is in the reciprocal vectors of the layer's cell.", "The layer's values leave out spin–orbit coupling.", "The shortest contact between the crystal's layers is H–Cl.", "The layer was relaxed with about 14 Å of vacuum between its images, keeping its symmetry, and wasn't tested for distortions or unstable vibrations. Its cell is converged to about 0.3% by its stress, with any steps made between relaxations in fixed cells.", "The space group and the ground state are the bulk crystal's, as are the sizes of the errors in the later notes, though their warnings about the method hold for the layer too.", "The remaining notes are on the crystal's structure and ground state.", "The gap in r²SCAN+rVV10 is typically 20 to 30% too narrow, by our tests."], "caution": "Some of these results are doubtful; see the notes after them.", "structure": {"free_layer": {"layer_group_in_its_standard_setting": "p-1", "cell": {"a": 6.258, "b": 7.227, "gamma": 98.71}, "columns": ["element", "x", "y", "height_Å"], "atoms": [["Rb", 0.798, 0.7296, -0.462], ["Rb", 0.202, 0.2704, 0.462], ["H", 0.3515, 0.4007, -3.398], ["H", 0.8719, 0.3551, -3.096], ["H", 0.3266, 0.8239, -0.795], ["H", 0.6734, 0.1761, 0.795], ["H", 0.1281, 0.6449, 3.096], ["H", 0.6485, 0.5993, 3.398], ["C", 0.3661, 0.5523, -3.453], ["C", 0.8022, 0.216, -2.762], ["C", 0.2865, 0.627, -2.146], ["C", 0.7017, 0.2305, -1.364], ["C", 0.2983, 0.7695, 1.364], ["C", 0.7135, 0.373, 2.146], ["C", 0.1978, 0.784, 2.762], ["C", 0.6339, 0.4477, 3.453], ["O", 0.3902, 0.7856, -1.733], ["O", 0.1297, 0.5369, -1.592], ["O", 0.5799, 0.3494, -1.246], ["O", 0.7534, 0.1239, -0.446], ["O", 0.2466, 0.8761, 0.446], ["O", 0.4201, 0.6505, 1.246], ["O", 0.8703, 0.4631, 1.592], ["O", 0.6098, 0.2144, 1.733], ["Cl", 0.1854, 0.6076, -4.726], ["Cl", 0.5968, 0.1294, -3.923], ["Cl", 0.6374, 0.6407, -3.853], ["Cl", 0.0177, 0.0787, -2.785], ["Cl", 0.9823, 0.9213, 2.785], ["Cl", 0.3626, 0.3594, 3.853], ["Cl", 0.4032, 0.8706, 3.923], ["Cl", 0.8146, 0.3924, 4.726]], "relaxed_in": "r²SCAN+rVV10"}, "bulk_crystal": {"cell": {"a": 6.25, "b": 7.206, "c": 11.332, "alpha": 85.67, "beta": 74.91, "gamma": 80.8}, "sites": [["Rb", "2i", 0.2196, 0.2351, 0.4581], ["H", "2i", 0.1534, 0.067, 0.831], ["H", "2i", 0.298, 0.6796, 0.5662], ["H", "2i", 0.2875, 0.87, 0.204], ["C", "2i", 0.1897, 0.8629, 0.695], ["C", "2i", 0.1961, 0.9157, 0.8216], ["C", "2i", 0.3342, 0.7299, 0.2404], ["C", "2i", 0.3645, 0.7432, 0.3701], ["O", "2i", 0.0571, 0.9594, 0.6445], ["O", "2i", 0.2708, 0.6329, 0.4537], ["O", "2i", 0.3198, 0.7109, 0.6532], ["O", "2i", 0.4782, 0.8626, 0.3824], ["Cl", "2i", 0.025, 0.1913, 0.0757], ["Cl", "2i", 0.1203, 0.5956, 0.2351], ["Cl", "2i", 0.4532, 0.8434, 0.8602], ["Cl", "2i", 0.4037, 0.3635, 0.8564]], "relaxed_in": "r²SCAN+rVV10", "starting_structure": "a measured one from the Crystallography Open Database"}}, "values": {"exfoliation_energy_meV_per_Å2": 10.9, "exfoliation_energy_meV_per_atom": 15, "layer_band_gap_eV": 4.7, "layer_gap_is_direct": null, "layer_least_direct_gap_eV": 4.74, "layer_least_direct_gap_at": "k = (0.5, −0.5)", "layer_band_gap_hse06_eV": 5.95, "layer_ionisation_energy_eV": 7.37, "layer_electron_affinity_eV": 2.67, "layer_magnetic_order": "none", "layer_thickness_between_outermost_nuclei_Å": 9.45, "layer_strain_when_freed_percent": {"least": -0.2, "greatest": 0.7}, "layer_spacing_in_the_crystal_Å": 10.93, "shortest_contact_between_layers_Å": 2.85}, "ground_state": {"method": "r²SCAN+rVV10", "program": "dft", "energy_above_hull_meV_per_atom": 183, "magnetic_order": "none"}, "notes_on_the_results": {"notes": ["The layer's gap comes out indirect, with its valence top at k = (0, 0.5) and its conduction bottom at k = (0.5, −0.5), but by under 0.1 eV, too little for the method to settle.", "In HSE06, by the DFT code, at the same positions and without spin–orbit coupling, the layer's gap is 5.95 eV, direct or nearly so. The crystal's gap in HSE06 is 5.71 eV.", "The remaining notes are on the crystal's structure and ground state.", "The crystal's relaxation moved far from the starting structure."]}, "run_times": {"this_property": ["r²SCAN+rVV10 single point, 11 runs (32 atoms): from 8 s to 16 s (both of those: 48 k-points) on 16 vCPUs (AMD EPYC), summing to 2.2 min.", "r²SCAN+rVV10 relaxation in a fixed cell, 7 runs (32 atoms): from 20 s (16 k-points, cell with vacuum, 7 steps) to 39 s (48 k-points, 10 steps) on 16 vCPUs (AMD EPYC), summing to 3.2 min.", "r²SCAN+rVV10 single point with band energies, 2 runs (32 atoms, 16 k-points, bands at 67 k-points, cell with vacuum): 32 to 34 s each on 16 vCPUs (AMD EPYC).", "HSE06 single point with band energies (32 atoms, 9 k-points, bands at 4 k-points, cell with vacuum): 28 s on 32 vCPUs (AMD EPYC).", "HSE06 single point with band energies (32 atoms, 12 k-points, bands at 4 k-points): 30 s on 16 vCPUs (AMD EPYC).", "Together these used 2.1 vCPU-hours."]}}